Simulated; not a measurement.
{"material": "Cmc2₁ Si₂N₂O(100) on monolayer MoS₂", "what": "A dielectric film's permittivity, and the inverse capacitance of its ideal interface, calculated in r²SCAN+rVV10", "check_against_measurements": "The interface capacitance from this method failed its check against measurements, so it is only an ideal, abrupt interface's and shouldn't be taken for a real device's. On six measured capacitors it did worse than guessing, being about 60 m²/F too low for two of amorphous Al₂O₃, for which sapphire stood in, and from 7 too low to 9 too high for the others. The permittivities were far better than guessing, but also missed the bars that were set beforehand: the static one through a few crystals with soft modes, and the electronic one narrowly.", "cell": {"method": "Both lattices are from r²SCAN+rVV10 in VASP, and the channel is strained to fit the film. This is the pair's smallest fit, whose faces needn't be those that would grow. The learned potential PET-MAD, with D3's dispersion, relaxed 32 placings and chose the endings and how the two lie, on a thicker channel that was then cut to one layer. r²SCAN+rVV10 in our DFT code then relaxed the stack to 0.01 eV/Å, within any symmetry that it nearly had, and with the channel's furthest plane of atoms held where that potential left it. The DFT runs have no spin. It wasn't searched for unstable modes, and nothing tests whether the two would react.", "film": {"bulk_lattice_lengths_A": [8.874, 5.489, 4.849], "atoms": 100, "thickness_between_outer_atoms_A": 22.3, "plane_at_the_interface_before_relaxing": "2 O"}, "channel": {"bulk_lattice_lengths_A": [3.175, 3.175, 12.402], "atoms": 18, "thickness_between_outer_atoms_A": 3.1, "plane_at_the_interface_before_relaxing": "6 S", "strain_in_the_plane": "+1.8% and −0.2%"}, "shortest_distance_across": "2.79 Å, from the channel's S to the film's O"}, "warnings": ["The film meets the channel with a bare cut of its crystal, whose atoms lack neighbours. A real, passivated face may lie further off, and each Å of vacuum adds 11.3 m²/F."], "definitions": "The permittivity is along the film's normal. For a film of thickness t, 1/C per area is t/(ε ε₀) plus this one interface's inverse capacitance, and a capacitor's other interface adds its own. t counts from where the film would begin if all its atoms had the density of its middle, and each Å by which that plane is moved into the film adds 11.29/ε m²/F. A negative value only means that the film acts thinner than t. The added oxide thickness is the same quantity in Å of SiO₂. The channel's quantum capacitance is left out, and is a further term in series, which can be far larger. Here t counts from 2.38 Å above the channel's highest atom. Our DFT code's own output counts t from the input's dielectric_boundary, midway between the two sides, so it prints another value.", "with_relaxed_ions": {"method": "r²SCAN+rVV10, on 6×3 k-points with 0.026 eV of Fermi–Dirac smearing. A charged sheet over the film draws in 3×10¹² holes per cm², and the values come from a straight line through the potential's change in the film. The ions relax in its field, at 0 K, with the film free along its normal and in shear but clamped in its plane. Constant forces cancel those that the first relaxation left. Electrons were tried first, with frozen ions, and gave no value.", "program": "Our DFT code (PAW, 500 eV)", "known_error": "The permittivity was a median of 4% from measurements at room temperature, on 39 crystals, but four of the five measured above 30 came out 18 to 110% too high. The inverse capacitance failed its check, and in trials on about 40 stacks a thicker film, a tighter relaxation or an electrode's finer k-mesh moved it by up to 0.8 m²/F, but for one that then fell into another structure.", "warnings": ["Some of these results are doubtful; see the notes after them."], "errors_from_the_lines_bend_and_any_leak_alone": {"permittivity": 0.09, "inverse_capacitance_m2_per_F": 0.4}, "static_permittivity": 5.47, "inverse_interface_capacitance_m2_per_F": -6.2, "added_oxide_thickness_A": -2.2, "notes_on_the_results": {"warnings": ["The gate stack's results may be far off because 0.1% of the carriers leaked into the film. Try fewer carriers or a smaller smearing width. If the film atoms closest to the channel are conducting, move dielectric_boundary past them.", "The gate stack's results may be inaccurate because the permittivity varies by 1.6% near the middle of the film. Use a thicker film of one material.", "Relaxing the ions changes the inverse capacitance by 5 m²/F. So large a step can come from a soft shift of the whole film, which depends on this cell's own bonding."]}}, "with_frozen_ions": {"method": "r²SCAN+rVV10, on 6×3 k-points with 0.026 eV of Fermi–Dirac smearing. A charged sheet over the film draws in 3×10¹² holes per cm², and the values come from a straight line through the potential's change in the film. The ions are frozen. Electrons were tried first, with frozen ions, and gave no value.", "program": "Our DFT code (PAW, 500 eV)", "known_error": "The permittivity was 5% too high on average, against 36 measured crystals. This inverse capacitance wasn't compared with measurements. A k-mesh twice as fine moved it by up to 0.3 m²/F on ten electrodes. VASP repeated it within 0.5 on five of the six stacks that had a value in both codes.", "warnings": ["Some of these results are doubtful; see the notes after them."], "errors_from_the_lines_bend_and_any_leak_alone": {"permittivity": 0.02, "inverse_capacitance_m2_per_F": 0.3}, "electronic_permittivity": 3.03, "inverse_interface_capacitance_m2_per_F": -0.9, "added_oxide_thickness_A": -0.3, "notes_on_the_results": {"warnings": ["The gate stack's results may be far off because 0.1% of the carriers leaked into the film. Try fewer carriers or a smaller smearing width. If the film atoms closest to the channel are conducting, move dielectric_boundary past them."]}}, "bulk_crystal": {"method": "The dielectric response of the film's bulk crystal in r²SCAN+rVV10, along the film's normal, at 0 K and in a fixed cell", "program": "our DFT code", "known_error": "Against measurements, the electronic value was 5% too high on average (41 crystals). The static one was a median of 5% off (43), but up to 60% too high where a mode is soft, and over three times too high in rutile.", "pressure_at_this_lattice_GPa": -0.4, "static_permittivity": 5.38, "electronic_permittivity": 3.03}, "structure": {"about": "As relaxed above. The first 100 atoms are the film's.", "cell_in_the_plane_A": [[0.0, 5.489], [-9.698, 0.0]], "symbols": "O Si Si N N N N Si Si O O Si Si N N N N Si Si O O Si Si N N N N Si Si O O Si Si N N N N Si Si O O Si Si N N N N Si Si O O Si Si N N N N Si Si O O Si Si N N N N Si Si O O Si Si N N N N Si Si O O Si Si N N N N Si Si O O Si Si N N N N Si Si O S Mo S S Mo S S Mo S S Mo S S Mo S S Mo S", "positions_A": "-4.55 1.50 33.73; -9.68 1.82 32.27; -2.49 3.45 31.75; -1.67 2.02 31.70; -4.13 3.40 31.70; -4.14 0.69 31.07; -1.68 4.80 31.21; -2.47 0.80 30.79; -9.70 4.66 30.79; -4.67 4.23 29.23; -2.15 1.07 29.22; -0.04 4.58 27.66; -2.45 0.75 27.66; -1.71 4.73 27.29; -4.13 0.61 27.31; -4.13 3.35 26.72; -1.71 1.98 26.71; -2.46 3.50 26.35; -0.03 1.84 26.36; -4.63 1.48 24.79; -2.20 3.84 24.79; -0.04 1.83 23.23; -2.46 3.49 23.22; -1.71 1.98 22.87; -4.14 3.35 22.87; -4.14 0.60 22.28; -1.71 4.72 22.28; -2.46 0.75 21.92; -0.04 4.58 21.92; -4.63 4.22 20.36; -2.20 1.09 20.35; -0.04 4.57 18.79; -2.46 0.74 18.79; -1.71 4.71 18.43; -4.14 0.59 18.44; -4.14 3.34 17.86; -1.71 1.97 17.84; -2.47 3.48 17.49; -0.03 1.82 17.49; -4.54 1.50 15.93; -2.26 3.82 15.92; -0.05 1.76 14.35; -2.44 3.38 14.36; -1.72 1.87 14.08; -4.11 3.25 13.92; -4.10 0.53 13.45; -1.71 4.64 13.45; -2.41 0.72 12.90; -0.07 4.59 13.34; -2.10 1.01 11.45; -9.40 1.49 33.73; -4.83 1.82 32.27; -7.34 3.45 31.75; -6.51 2.02 31.70; -8.98 3.40 31.70; -8.98 0.69 31.07; -6.53 4.80 31.21; -7.32 0.80 30.79; -4.85 4.66 30.79; -9.52 4.23 29.23; -7.00 1.07 29.22; -4.89 4.58 27.66; -7.30 0.75 27.66; -6.56 4.73 27.29; -8.98 0.61 27.31; -8.98 3.35 26.72; -6.56 1.98 26.71; -7.31 3.50 26.35; -4.88 1.84 26.36; -9.47 1.48 24.79; -7.05 3.84 24.78; -4.89 1.83 23.23; -7.31 3.49 23.22; -6.56 1.98 22.86; -8.99 3.35 22.87; -8.99 0.60 22.28; -6.56 4.72 22.28; -7.31 0.75 21.91; -4.89 4.58 21.93; -9.47 4.22 20.36; -7.05 1.10 20.35; -4.89 4.57 18.80; -7.31 0.74 18.78; -6.56 4.71 18.43; -8.98 0.59 18.43; -8.99 3.34 17.85; -6.56 1.97 17.82; -7.32 3.49 17.48; -4.88 1.82 17.49; -9.43 1.50 15.92; -7.11 3.86 15.91; -4.90 1.76 14.37; -7.29 3.40 14.36; -6.57 1.87 14.14; -8.96 3.25 13.92; -8.95 0.53 13.45; -6.56 4.65 13.41; -7.26 0.76 12.92; -4.92 4.59 13.33; -6.97 1.23 11.50; -0.50 5.23 6.01; -2.12 4.32 7.55; -0.49 5.22 9.11; -3.74 5.23 6.01; -5.35 4.31 7.54; -3.75 5.22 9.10; -2.12 2.48 6.01; -3.74 1.57 7.56; -2.12 2.50 9.09; -6.97 5.22 6.00; -8.58 4.31 7.54; -6.97 5.20 9.08; -5.35 2.47 6.00; -6.97 1.56 7.56; -5.35 2.48 9.10; -8.59 2.47 6.01; -0.50 1.57 7.56; -8.58 2.48 9.10"}, "run_times": ["structure search with the learned potential PET-MAD and D3 (136 atoms): 506 s on 16 vCPUs (AMD EPYC).", "r²SCAN+rVV10 relaxation of the stack in our DFT code (118 atoms): 429 s on 16 vCPUs (AMD EPYC).", "r²SCAN+rVV10 gating of the stack with frozen ions in our DFT code, 2 runs (118 atoms): 371 to 420 s each on 16 vCPUs (AMD EPYC).", "r²SCAN+rVV10 gating of the stack with relaxed ions in our DFT code (118 atoms): 1,529 s on 32 vCPUs (AMD EPYC).", "r²SCAN+rVV10 dielectric response of the bulk crystal in our DFT code (10 atoms): 39 s on 16 vCPUs (AMD EPYC)."]}